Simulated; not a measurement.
{"formula": "Mg5HfIn6", "space_group": "Immm", "property": "relaxed structure and formation energy", "method": {"name": "r²SCAN", "program": "dft", "known_error": "On alloys and other crystals with few anions or none in our tests, it missed measured formation enthalpies by 0.05 eV per atom and volumes by 1.5% on average. Its competing phases and elements may have used any of our builds. Put on one zero, their energies agreed within 0.13 meV per atom in nine of ten, but about one magnetic run in fifty ended in another state."}, "notes": ["A learned potential took the relaxation's first steps, and DFT finished it. No distortion of lower symmetry was looked for, except any that an order of spins or orbitals brings, so the crystal may be unstable against one.", "The values with spin–orbit coupling rest on a further run, with no atom moved. All the others leave it out.", "The hull is built from a list of measured and predicted phases of these elements, in the same method. Most of those were relaxed by a learned potential and then loosely by DFT, which in a few left the potential's cell as it was.", "In our tests the cohesive energies of 22 transition metals missed by 0.4 eV per atom on average, and a compound carries its elements' errors in proportion.", "The states at the Fermi level are averaged over about 0.1 eV.", "A label such as Mg1 counts that element's sites, in the structure's order.", "The formation energy is relative to hcp Mg, hcp Hf and tetragonal In.", "Our list of phases has no other structure of this formula, so none was compared."], "values": {"formation_energy_eV_per_atom": -0.141, "energy_above_hull_meV_per_atom": 27, "cohesive_energy_eV_per_atom": 2.58, "band_gap_eV": 0.0, "states_at_fermi_level_per_eV_per_atom": 0.4, "unenhanced_sommerfeld_coefficient_mJ_per_K2_per_mol_of_atoms": 0.95, "density_g_per_cm3": 6.19, "volume_Å3_per_atom": 22.12, "magnetic_order": "none", "formation_energy_with_spin_orbit_eV_per_atom": -0.144, "band_gap_with_spin_orbit_eV": 0.0, "states_at_fermi_level_with_spin_orbit_per_eV_per_atom": 0.4, "dimensions_of_bonding": 3, "is_polar": false, "nearest_neighbours_Å": {"Hf–In": 3.1, "Mg–In": 3.11, "Mg–Mg": 3.14}, "neighbours": {"Mg1": "4 Mg at 3.14 Å and 8 In (4 at 3.17 and 4 at 3.18 Å) [cuboctahedron]", "Mg2": "8 In (4 at 3.11, 2 at 3.13 and 2 at 3.16 Å), 2 Mg at 3.18 Å and 2 Hf at 3.19 Å [cuboctahedron]", "Mg3": "4 Mg (2 at 3.14 and 2 at 3.18 Å) and 8 In (2 at 3.15, 2 at 3.16 and 4 at 3.17 Å) [cuboctahedron]", "Hf": "8 In (4 at 3.10 and 4 at 3.11 Å) and 4 Mg at 3.19 Å [cuboctahedron]", "In1": "2 Hf at 3.10 Å, 6 Mg (2 at 3.13, 2 at 3.16 and 2 at 3.18 Å) and 4 In at 3.17 Å [cuboctahedron]", "In2": "7 Mg at 3.11 to 3.17 Å, 1 Hf at 3.11 Å and 4 In (2 at 3.17 and 2 at 3.18 Å) [cuboctahedron]"}, "lowest_mixture_of_other_formulas": [{"formula": "Mg2In", "space_group": "P-62m", "share_of_atoms": 0.375, "formation_energy_eV_per_atom": -0.13, "structure_is_from": "the Materials Project"}, {"formula": "MgIn", "space_group": "P4/mmm", "share_of_atoms": 0.333, "formation_energy_eV_per_atom": -0.136, "structure_is_from": "the Materials Project"}, {"formula": "Hf2In5", "space_group": "P4/mbm", "share_of_atoms": 0.292, "formation_energy_eV_per_atom": -0.251, "structure_is_from": "the Materials Project"}], "energy_above_that_mixture_meV_per_atom": 27}, "structure": {"cell": {"a": 4.471, "b": 8.799, "c": 13.495}, "sites": [["Mg", "2a", 0, 0, 0], ["Mg", "4i", 0, 0, 0.3309], ["Mg", "4j", 0.5, 0, 0.1634], ["Hf", "2d", 0.5, 0, 0.5], ["In", "4h", 0, 0.2435, 0.5], ["In", "8l", 0, 0.2549, 0.1664]], "relaxed_in": "r²SCAN", "before_relaxation": {"source": "a calculated one from the Alexandria database", "space_group": "Immm", "cell": {"a": 4.534, "b": 8.778, "c": 13.687}, "sites": [["Mg", "2a", 0, 0, 0], ["Mg", "4i", 0, 0, 0.3317], ["Mg", "4j", 0.5, 0, 0.1635], ["Hf", "2d", 0.5, 0, 0.5], ["In", "4h", 0, 0.2434, 0.5], ["In", "8l", 0, 0.2547, 0.1666]]}}, "notes_on_the_results": {"notes": ["No lower state came from starting with parallel or opposed spins."]}, "run_times": {"relaxation_and_ground_state": ["The learned potential PET-MAD, first guess at the structure, which DFT may not use (12 atoms): 13 s on 4 vCPUs (AMD EPYC).", "r²SCAN single point, 8 runs (12 atoms): from 12 s (144 k-points, light settings) to 29 s (324 k-points) on 4 vCPUs (AMD EPYC), summing to 2.6 min.", "r²SCAN single point, 3 runs (24 atoms, spin-polarised, light settings): from 15 s (72 k-points) to 21 s (80 k-points) on 16 vCPUs (AMD EPYC), summing to 57 s.", "r²SCAN relaxation (12 atoms, 144 k-points, 4 steps): 12 s on 16 vCPUs (AMD EPYC).", "r²SCAN single point with band energies (12 atoms, 189 k-points, bands at 135 k-points): 14 s on 16 vCPUs (AMD EPYC).", "r²SCAN single point with density of states (12 atoms, 128 k-points, 1,024-point k-mesh for the density of states): 15 s on 16 vCPUs (AMD EPYC).", "r²SCAN+SOC single point with density of states (12 atoms, 128 k-points, 1,024-point k-mesh for the density of states): 41 s on 16 vCPUs (AMD EPYC).", "Together these used 48 vCPU-minutes."]}}